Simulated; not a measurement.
{"formula": "AgGeSbO5", "space_group": "C2/c", "property": "doping limits", "method": {"name": "r²SCAN supercells of the charged native defects, at one k-point, corrected for their size, and set against HSE06's band edges", "program": "VASP 6.6.1, with our DFT code for the band edges and the permittivity, and pydefect 0.10.1 for the correction", "known_error": "Where two crystals' limits differed by 0.75 eV or more, the one with the lower value had reached the higher measured carrier density in 26 of 26 p-type pairs, mostly against three oxides, and 36 of 47 n-type ones, and in wide gaps the limits can be too hopeful by 0.7 eV or more."}, "notes": ["The limits are from vacancies of Ag, Ge, Sb and O; the vacancy of a whole GeO₄ ion; interstitial Ag, Ge, Sb and O; the antisites O on Ag, O on Sb, O on Ge, Ag on O, Sb on O, Sb on Ag, Sb on Ge, Ge on O, Ge on Ag, Ag on Sb and Ge on Sb. Net charges are in brackets, with any spin. With its electrons paired, each is taken at its usual charges, or, if it has none, at growing charges of both signs, up to one that is too great for it, and beyond 4 only as far as its ions' full charges lead. Unpaired electrons are tried where one of those states has a level for them. A listed state needn't be the defect's stable one anywhere in the gap, and at a high charge may include carriers that the host traps beside it. No molecular ion was calculated as an interstitial. The supercell has 80 atoms, and its images lie 10.3 Å apart. There, at one mean-value k-point, away from Γ, VASP relaxed 185 defect structures with PBEsol, and then, with r²SCAN, each defect's best at each charge that it held. A relaxation stops, often at its first step in the second functional, once it is predicted to gain under 4 meV more in the first or 8 meV in the second, and that gain is counted. One that runs out of steps may have up to 50 meV left. The size correction (after Kumagai and Oba) uses a static permittivity of 9.2 to 12.0 by axis.", "A limit is the Fermi level at which the first of these native defects costs nothing, and says nothing of whether a dopant dissolves or is shallow.", "The remaining notes are on the crystal's structure and ground state.", "r²SCAN puts Cu's and Ag's filled d levels too high, so such a compound's gap is typically 0.8 to 1.5 eV too narrow, and can close."], "caution": "Some of these results are doubtful; see the notes after them.", "values": {"host_band_gap_eV": 2.1, "p_type_limit_above_valence_band_eV": 0.46, "n_type_limit_below_conduction_band_eV": 0.12, "growth_for_these_limits": "the best for each doping", "are_only_lower_bounds": true}, "structure": {"cell": {"a": 6.84, "b": 8.999, "c": 7.301, "beta": 115.1}, "sites": [["Ag", "4e", 0, 0.3361, 0.25], ["Ge", "4e", 0, 0.6876, 0.25], ["Sb", "4a", 0, 0, 0], ["O", "4e", 0, 0.0754, 0.25], ["O", "8f", 0.1061, 0.2003, 0.6164], ["O", "8f", 0.1964, 0.4319, 0.9195]], "relaxed_in": "r²SCAN", "starting_structure": "a calculated one from the Alexandria database"}, "ground_state": {"method": "r²SCAN", "program": "our DFT code", "energy_above_hull_meV_per_atom": 17, "magnetic_order": "none"}, "notes_on_the_results": {"notes": ["Aligned by the mean electrostatic potential, HSE06's valence-band top lies 0.96 eV below r²SCAN's, and its conduction-band bottom 0.36 eV above r²SCAN's, whose gap is 0.79 eV with the supercell's settings. These values leave out spin–orbit coupling, which narrows the ground state's gap by 0.05 eV. The chemical potentials are bounded by the crystal's competing phases, calculated in our DFT code with r²SCAN at 0 K, and by O₂ at 1000 K and 1 bar, with free energies from CODATA and the NIST-JANAF tables. Any lower form of its own formula is ignored. These energies put the crystal 17 meV per atom above its competing phases of other formulas, which is within the functional's error, so it is taken as level with them, which narrows the chemical potentials' range or fixes them.", "p-type limit: 0.46 eV, counted from the valence-band top into the gap. With the Fermi level there, Sb on Ag (2+) costs nothing. This is with chemical potentials, counted from the elements at 0 K, of 0.00 eV for Ag, −3.25 eV for Ge, −2.45 eV for Sb and −1.10 eV for O, in equilibrium with elemental Ag, O₂ gas at 1000 K and 1 bar, solid GeO₂ from the Materials Project and solid AgSbO₃ from the Materials Project.", "In that growth, with the Fermi level at the valence-band top, the formation energies, in the order in which the donors would pin it, are −0.91 eV for Sb on Ag (2+), −0.24 eV for Sb on Ge (+), 0.14 eV for interstitial Sb (3+), 0.28 eV for interstitial Ag (+), 1.45 eV for Sb on O (5+), 1.99 eV for Sb on O (3+), 2.66 eV for Ge on O (4+), 1.13 eV for Ge on Ag (+), 2.33 eV for interstitial Ge (2+), 3.52 eV for Ge on O (3+, spin 1/2), 2.67 eV for the GeO₄ vacancy (2+), 2.96 eV for Sb on O (2+, spin 1/2), 1.49 eV for Ag on O (+), 4.43 eV for Ge on O (2+), 3.88 eV for O on Ag (+), 4.19 eV for the GeO₄ vacancy (+, spin 1/2), 4.89 eV for Sb on O (+) and 8.79 eV for O on Sb (+). For a lower form of Ge on O (2+) there is only a rough estimate from PBEsol, by which it would pin the Fermi level later. Sb on Ag (2+) has 7 O at 2.12 to 2.55 Å, where Ag had 7 O at 2.35 to 2.74 Å.", "n-type limit: 0.12 eV, counted from the conduction-band bottom into the gap. With the Fermi level there, the Ag vacancy (−) costs nothing. By HSE06's edges that is too near the edge to tell whether n-type doping is hindered. This is with chemical potentials, counted from the elements at 0 K, of 0.00 eV for Ag, −2.94 eV for Ge, −1.98 eV for Sb and −1.26 eV for O, in equilibrium with elemental Ag, solid GeO₂ from the Materials Project, solid AgSbO₃ from the Materials Project and solid SbO₂ from the Materials Project.", "In that growth, with the Fermi level at the conduction-band bottom, the formation energies, in the order in which the acceptors would pin it, are −0.12 eV for the Ag vacancy (−), 0.65 eV for Ge on Sb (−), 2.48 eV for O on Ag (3−), 1.87 eV for interstitial O (2−), 4.12 eV for the Ge vacancy (4−), 3.52 eV for the Ge vacancy (3−, spin 1/2), 4.06 eV for Ag on Sb (3−, spin 1/2), 1.38 eV for Sb on Ge (−), 8.12 eV for the Sb vacancy (5−), 6.54 eV for O on Ge (4−), 6.96 eV for the Sb vacancy (4−, spin 1/2), 3.59 eV for Ag on Sb (2−), 5.92 eV for O on Ge (3−, spin 1/2), 10.60 eV for O on Sb (5−), 8.60 eV for O on Sb (4−, spin 1/2), 8.91 eV for O on Sb (3−), 3.09 eV for O on Ag (−), 6.86 eV for O on Ge (2−), 3.57 eV for Ag on O (−), 4.05 eV for Ag on Sb (−, spin 1/2), 8.94 eV for O on Sb (2−, spin 1/2), 6.18 eV for Sb on O (−), 7.01 eV for O on Ge (−, spin 1/2) and 9.03 eV for O on Sb (−, spin 1). Where a defect costs more at a greater charge, by these energies it never takes that charge with the Fermi level in the gap. For O on Sb (7−) there is only a rough estimate from PBEsol, by which it would pin the Fermi level later. Around the Ag vacancy (−), its 7 nearest O (at first 2.35 to 2.74 Å away) move about 0.05 Å outwards.", "The O vacancy (2+), the O vacancy (+), the GeO₄ vacancy (4+), the GeO₄ vacancy (3+), interstitial Sb (5+), interstitial Sb (4+), interstitial Ge (4+), interstitial Ge (3+), O on Ag (3+), O on Ag (2+), O on Sb (3+), O on Sb (2+), O on Ge (2+), O on Ge (+), Ag on O (3+), Ag on O (2+), Sb on O (7+), Sb on O (4+), Sb on O (6+), Sb on Ag (4+), Sb on Ag (3+), Ge on O (6+), Ge on O (5+), Ge on Ag (3+), Ge on Ag (2+) and O on Ag (2−) are left out, since each doesn't hold that charge here, and takes electrons from the valence band or from distant atoms. O on Ge (6−), O on Ge (5−), Ag on O (3−), Ag on O (2−), Ag on Sb (4−), Sb on O (3−), Sb on O (2−), Ge on O (2−), Ge on O (−), Ge on Sb (3−) and Ge on Sb (2−) are left out, since each doesn't hold that charge here, and gives electrons to the conduction band or to distant atoms. Whether a defect holds a charge was tested only in PBEsol or r²SCAN, so a state that is left out might be held with the Fermi level between r²SCAN's band edge and HSE06's. Both limits lie beyond r²SCAN's own band edges, so such a state could pin the Fermi level sooner.", "A self-trapped hole in the perfect crystal, which isn't counted here, costs nothing with the Fermi level 0.65 eV above the valence-band top, so by this method it pins the Fermi level there first."]}, "run_times": {"this_property": ["Our DFT code, r²SCAN single point (16 atoms, 48 k-points): 9 s on 4 vCPUs (Intel Xeon).", "Our DFT code, HSE06 single point with band energies (16 atoms, 84 k-points, bands at 2 k-points): 87 s on 16 vCPUs (AMD EPYC).", "Our DFT code, r²SCAN single point with band energies (16 atoms, 100 k-points, bands at 4 k-points): 13 s on 4 vCPUs (Intel Xeon).", "Our DFT code, r²SCAN DFPT Γ-point phonons, permittivity and Born charges with their ground state (16 atoms, 120 k-points, further k-points of its own for the field's response): 1.9 min on 16 vCPUs (AMD EPYC).", "pydefect, finite-size charge corrections, 229 runs: 2 to 4 s each on 4 vCPUs, summing to 9.0 min.", "Its runs, timed or not, include those on the perfect crystal, and any on an element, but not those behind its hull of competing phases."]}}